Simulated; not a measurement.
{"formula": "CaZnTi2O6", "space_group": "C2/c", "property": "electronic permittivity and Born charges", "method": {"name": "HSE06 perturbation theory, with the ions held, on the structure from r²SCAN", "program": "dft", "known_error": "In our tests of HSE06 on 19 crystals without moments, the electronic permittivity was typically 2% from the measured one, and at worst 35% too low."}, "notes": ["The indices and the reflectance, at normal incidence, hold well below the gap and above the vibrations, and the polarisability is by Clausius and Mossotti's relation. A single permittivity is a mean over directions, and the single index and the reflectance follow from the mean electronic permittivity. The principal indices are listed lowest first, and the birefringence is their spread.", "Tensors have x along a and y in the plane of a and b, and a Born tensor is that of the atom at its site's listed position, with a row for each direction of the field. An element's sites are numbered in the structure's order.", "The structure's stability wasn't tested in HSE06.", "The remaining notes are on the crystal's structure and ground state.", "In a wide-gap oxide of Ti, V, Nb, Ta, Mo or W, the gap in r²SCAN is typically 0 to 15% below the measured edge of absorption, by our tests."], "structure": {"cell": {"a": 9.318, "b": 10.58, "c": 6.095, "beta": 114.59}, "sites": [["Ca", "4e", 0, 0.1013, 0.25], ["Zn", "4e", 0, 0.7995, 0.25], ["Ti", "8f", 0.1505, 0.4185, 0.1846], ["O", "8f", 0.1033, 0.2602, 0.0761], ["O", "8f", 0.1161, 0.4509, 0.4613], ["O", "8f", 0.1348, 0.0752, 0.6763]], "relaxed_in": "r²SCAN", "starting_structure": "a calculated one from the Alexandria database"}, "values": {"electronic_permittivity": 3.57, "refractive_index": 1.89, "principal_refractive_indices": [1.862, 1.896, 1.912], "birefringence": 0.05, "reflectance_below_the_gap": 0.095, "electronic_polarisability_Å3_per_formula_unit": 15.1, "electronic_permittivity_tensor": [[3.61, 0, 0.03], [0, 3.47, 0], [0.03, 0, 3.64]], "born_charges_e": [{"site": "Ca", "mean": 2.63, "tensor": [[2.41, 0, 0.11], [0, 2.84, 0], [0.09, 0, 2.63]]}, {"site": "Zn", "mean": 2.26, "tensor": [[2.3, 0, -0.07], [0, 2.18, 0], [0.21, 0, 2.28]]}, {"site": "Ti", "mean": 4.31, "tensor": [[4.67, 0.33, 0.11], [-0.48, 3.83, 0.26], [-0.06, -0.11, 4.43]]}, {"site": "O1", "mean": -2.01, "tensor": [[-1.26, -0.5, -0.15], [-0.3, -3.04, -0.84], [-0.09, -0.89, -1.74]]}, {"site": "O2", "mean": -2.4, "tensor": [[-2.3, 0.4, 0.79], [0.49, -1.68, -1.32], [0.9, -1.5, -3.21]]}, {"site": "O3", "mean": -2.34, "tensor": [[-3.47, 0.04, -0.78], [0.36, -1.62, 0.08], [-0.89, 0.06, -1.94]]}]}, "ground_state": {"method": "r²SCAN", "program": "dft", "energy_above_hull_meV_per_atom": 58, "magnetic_order": "none"}, "run_times": {"this_property": ["HSE06 single point (20 atoms, 12 k-points): 13 s on 16 vCPUs (Intel Xeon).", "HSE06 DFPT permittivity and Born charges with their ground state (20 atoms, 12 k-points, further k-points of its own for the field's response): 2.5 min on 16 vCPUs (Intel Xeon).", "Together these used 43 vCPU-minutes."]}}